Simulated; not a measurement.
{"formula": "Sr3SmRhO6", "space_group": "R-3c", "property": "refractive index and optical absorption", "method": {"name": "r²SCAN by independent particles, moved to HSE06's gap, without excitons, local fields, phonons or spin–orbit coupling", "program": "our DFT code"}, "notes": ["The 4f electrons of Sm are held in the core, so every transition from or to them is missing, and the real crystal can absorb light below these onsets.", "If this gap lies between the filled and the empty d levels of Rh, excitations within that shell can absorb light far below it.", "The onsets share the error of HSE06's gap. In our tests on 13 compounds of Ru, Rh or Os without moments, to which it gave under 2.3 eV, HSE06's gap was always wider than the measured one, by 0.35 eV on average.", "Coordinates of k are in the reciprocal axes of the conventional cell.", "The remaining notes are on the crystal's structure and ground state.", "Sm is calculated as trivalent, with its 4f electrons held in the core, so their moment and levels are left out. Its PAW file is pslibrary's, regenerated with an added f projector that was set by agreement with VASP.", "Sm's empty 4f level may really lie below the conduction band, and narrow the gap.", "The gap in r²SCAN is usually too narrow, unless a real 4f level lies inside it."], "values": {"refractive_index_at_long_wavelengths": 2.05, "electronic_permittivity": 4.19, "refractive_index_at_589_nm": 2.1, "refractive_index_at_589_nm_by_polarisation": {"across c": 2.05, "along c": 2.18}, "birefringence_at_long_wavelengths": 0.117, "birefringence_at_589_nm": 0.13, "abbe_number": 29, "onset_of_direct_absorption_at_1_per_μm_eV": 4.06, "onset_above_band_gap_eV": 0.11, "onset_of_direct_absorption_at_10_per_μm_eV": 4.3, "direct_absorption_at_589_nm_per_μm": 0, "efficiency_of_an_ideal_solar_cell_0.5_μm_thick_by_direct_absorption_percent": 0.0}, "structure": {"cell": {"a": 9.808, "c": 11.466}, "sites": [["Sr", "18e", 0.3698, 0, 0.25], ["Sm", "6a", 0, 0, 0.25], ["Rh", "6b", 0, 0, 0], ["O", "36f", 0.0235, 0.1816, 0.3908]], "relaxed_in": "r²SCAN", "starting_structure": "a calculated one from the Materials Project"}, "ground_state": {"method": "r²SCAN", "program": "our DFT code", "energy_above_hull_meV_per_atom": 0, "magnetic_order_without_4f_moments": "none"}, "notes_on_the_results": {"notes": ["Every transition is moved up by 1.48 eV, which makes the least direct gap 4.01 eV, as in HSE06. The band gap in HSE06 is 3.95 eV, and without phonons nothing is absorbed between the two.", "The transition across r²SCAN's least direct gap, at the zone-boundary point k = (0.5, 0.5, 0), is forbidden or nearly so: its Kane energy 2|p|²/m is under 0.01 eV. The first transition at that point whose mean Kane energy is 1 eV or more lies 2.10 eV higher.", "The polarisations' onsets lie close together: their spread, from where one reaches 1 per μm to where all do, is 0.07 eV.", "Up to 11 eV, the mean ε₂, smoothed, has peaks of 1.1 at 4.4 eV, 5.7 at 6.2 eV, 5.8 at 7.0 eV and 5.2 at 10.5 eV."], "on_the_method": {"known_error": "We have no test with 4f electrons held in the core, and in our tests on 54 other crystals with direct gaps over 1.2 eV, it missed the refractive index measured below the gap by 3% on average."}}, "run_times": {"this_property": ["Our DFT code, HSE06 single point with band energies (22 atoms, 32 k-points, bands at 1 k-point): 58 s on 16 vCPUs (AMD EPYC).", "Our DFT code, r²SCAN single point with independent-particle optics, 2 runs (22 atoms, 54 k-points): 29 s (1 k-point for the optics, 86 empty bands) and 16 min (118 empty bands) on 4 vCPUs (AMD EPYC).", "Together these used 80 vCPU-minutes."]}}